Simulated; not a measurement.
{"formula": "TaFe5", "space_group": "Cmmm", "property": "plasma frequency and Fermi velocity", "method": {"name": "r²SCAN", "program": "The DFT code and BoltzTraP2 26.3.1", "known_error": "In our tests on 28 metals, its plasma frequencies missed the measured ones by 13% in the median and were mostly too high, most of all in the magnets Fe and FeSn, at 1.7 and 2.6 times the measured."}, "notes": ["BoltzTraP2 interpolated the bands from 1112 irreducible k-points. The sums over the Fermi surface are at 300 K, without spin–orbit coupling. The plasma frequency is Drude's, unscreened. All electrons are taken to have one mean free path λ, which isn't calculated. Correlations that make electrons heavier are left out.", "These are the figures of the magnetic order that is given, and can change much with that order.", "The remaining notes are on the crystal's structure and ground state.", "r²SCAN puts the magnetic metals Cr, Fe and Co too low in energy beside many of their compounds, so one that has been made can seem unstable, most of all where that element is among its competing phases.", "r²SCAN can give a metal moments that are too large, or that the real one lacks, and can choose the wrong order."], "values": {"plasma_frequency_eV": 4.55, "rms_fermi_velocity_1e5_m_per_s": 4.48, "resistivity_times_mean_free_path_1e-16_ohm_m2": 11.5, "lowest_plasma_frequency_eV": 3.86, "highest_plasma_frequency_eV": 5.11, "resistivity_times_mean_free_path_along_best_axis_1e-16_ohm_m2": 9.89, "resistivity_times_mean_free_path_along_worst_axis_1e-16_ohm_m2": 15.6, "spin_polarisation_of_current_percent": 18}, "structure": {"cell": {"a": 3.034, "b": 12.249, "c": 4.05}, "sites": [["Ta", "2a", 0, 0, 0], ["Fe", "2c", 0.5, 0, 0.5], ["Fe", "4i", 0, 0.3277, 0], ["Fe", "4j", 0, 0.1681, 0.5]], "relaxed_in": "r²SCAN", "starting_structure": "a calculated one from the Alexandria database"}, "ground_state": {"method": "r²SCAN", "program": "dft", "energy_above_hull_meV_per_atom": 49, "magnetic_order": "ferrimagnetic"}, "notes_on_the_results": {"notes": ["The plasma frequency is 5.11 eV along c, 4.59 along a and 3.86 along b, with a root mean square of 4.55.", "The resistivity times λ is 9.89 × 10⁻¹⁶ Ω m² along c, 10.4 along a and 15.6 along b, with a harmonic mean of 11.5.", "The mean plasma frequency is 3.50 eV for the majority spin and 2.91 eV for the minority spin, which add in squares. In these sums the two spins have 0.22 and 0.27 states per eV and atom, with root-mean-square velocities of 5.14 and 3.86 × 10⁵ m/s. With one relaxation time, the current's spin polarisation is 18%, in favour of the majority spin.", "The remaining notes are on the crystal's structure and ground state.", "The crystal lies 49 meV per atom above another structure of this formula, one from Alexandria in space group F-43m."]}, "run_times": {"this_property": ["r²SCAN single point with band energies, 6 runs (6 atoms, 1,120 k-points, spin-polarised): from 20 s (bands at 491 k-points) to 25 s (bands at 320 k-points) on 16 vCPUs (Intel Xeon), summing to 2.2 min.", "BoltzTraP2, band interpolation and Boltzmann transport, 3 runs (6 atoms): from 9 s (13 bands, 168 irreducible k-points) to 15 s (15 bands, 1,112 irreducible k-points) on 4 vCPUs (AMD EPYC), summing to 33 s.", "Together these used 38 vCPU-minutes."]}}